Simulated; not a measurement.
{"formula": "CuInTeS", "space_group": "I2_12_12_1", "property": "dielectric response", "method": {"name": "r²SCAN perturbation theory for the field, and r²SCAN+rVV10 finite displacements for the vibrations, at 0 K", "program": "dft", "known_error": "In our tests against measurements, in r²SCAN, electronic permittivities were typically 5% off (81 crystals)."}, "notes": ["The remaining notes are on the crystal's structure and ground state.", "The ground state's two gaps alone don't show whether spin–orbit coupling has inverted the bands.", "r²SCAN+rVV10 puts Cu's and Ag's filled d levels too high, so such a compound's gap is typically 0.6 to 1.1 eV too narrow, and can close."], "caution": "Some of these results are doubtful; see the notes after them.", "values": {"static_permittivity": null, "electronic_permittivity": null, "ionic_permittivity": null, "refractive_index": null, "principal_refractive_indices": null, "birefringence": null, "reflectance_below_the_gap": null, "electronic_polarisability_Å3_per_formula_unit": null, "static_permittivity_tensor": null, "electronic_permittivity_tensor": null, "born_charges_e": null, "infrared_active_frequencies_cm-1": null, "permittivity_that_each_adds": null, "other_optical_frequencies_cm-1": null, "highest_polar_longitudinal_frequency_cm-1": null}, "structure": {"cell": {"a": 5.834, "b": 5.889, "c": 11.711}, "sites": [["Cu", "4c", 0, 0.25, 0.1512], ["In", "4c", 0, 0.25, 0.6344], ["Te", "4b", 0.25, 0.4557, 0], ["S", "4a", 0.2295, 0, 0.25]], "relaxed_in": "r²SCAN+rVV10", "starting_structure": "a calculated one, made by putting other elements into a structure from the Materials Project or the Crystallography Open Database and relaxing it with the learned potential PET-OMat"}, "ground_state": {"method": "r²SCAN+rVV10", "program": "dft", "energy_above_hull_meV_per_atom": 47, "magnetic_order": "none"}, "notes_on_the_results": {"notes": ["The numbers that follow are only as calculated, and are too unsure to count as results. In r²SCAN+rVV10 the least direct gap is only 0.21 eV, under our limit of 0.3 eV, below which the response to a field may not be converged.", "Electronic permittivity ε∞, with the ions held: 11.62 along a, 11.66 along b and 10.86 along c, with a mean of 11.38. Well below the gap and above the vibrations, the mean gives a refractive index of 3.373, and the birefringence is 0.119. The least direct gap is only 0.21 eV in r²SCAN+rVV10, whose gaps are usually too narrow, so the electronic permittivity and the figures that grow with it may be too large. In our tests r²SCAN's ε∞ was 7% above measurement in GaAs, but 29% in Cu₂O, whose band edge has d states.", "Born charges in e, as means over directions: Cu +0.90, In +2.89, Te −1.57 (principal values −2.44, −1.30 and −0.96), S −2.22 (principal values −3.05, −2.05 and −1.55).", "Static permittivity, with the ions free and the cell held: 14.0 along a, 14.6 along b and 14.1 along c, with a mean of 14.3. Of the 2.89 that the ions add to the mean permittivity, 0.43 comes from the vibration at 254 cm⁻¹ (kinetic energy 78% S and 16% Cu), 0.34 from that at 269 cm⁻¹ (80% S and 15% In) and 0.31 from that at 185 cm⁻¹ (61% In and 38% Te). The lowest vibration that adds 0.1 or more is at 66 cm⁻¹ (34% Cu, 32% In and 31% Te), and adds 0.15. The polar vibrations' mean frequency, weighted by what each adds and taken over inverse squares, is 163 cm⁻¹. That leaves out those under 66 cm⁻¹, which together add only 0.05.", "Optical vibrations at Γ, without the longitudinal shift, run from 56 to 281 cm⁻¹, and number 21. The lowest optical vibration's kinetic energy is 42% Cu, 30% In and 19% Te, and the highest one's 93% S. With the field that a long polar wave brings, the highest frequency in any direction is 292 cm⁻¹.", "Spin–orbit coupling may invert the bands, and these values, which leave it out, could then be far off."]}, "run_times": {"this_property": ["r²SCAN+rVV10 finite-difference Γ-point phonons with their ground state (8 atoms, 200 k-points): 1.7 min on 16 vCPUs (AMD EPYC).", "r²SCAN DFPT permittivity and Born charges with their ground state (8 atoms, 200 k-points, 600-point k-mesh for the density and further k-points of its own for the field's response): 8.3 min on 4 vCPUs (Intel Xeon 6975P-C).", "Together these used 60 vCPU-minutes."]}}